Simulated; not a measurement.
{"formula": "Ba3SiO3(PO4)(OH)", "space_group": "C2", "property": "effective masses", "method": {"name": "r²SCAN without spin–orbit coupling or phonons, as the bare bands' conductivity masses, averaged over each edge's carriers at 300 K", "program": "The DFT code and BoltzTraP2 26.3.1", "known_error": "We have no test on bands as narrow as its holes', whose masses depend strongly on the functional, and whose real carriers often hop as small polarons, while in our tests the electrons' masses of 12 semiconductors were 8% off HSE06's."}, "notes": ["A carrier's mass is the harmonic mean over directions.", "The distance to the next band is the least at one k-point, among the states within 0.1 eV of the edge.", "Values are capped at 50 mₑ. A heavier mass is only rough, and the interpolation's noise can make it far too light.", "The remaining notes are on the crystal's structure and ground state.", "The gap in r²SCAN is typically 20 to 30% too narrow, by our tests."], "values": {"electron_mass_mₑ": 0.79, "electron_masses_by_direction_mₑ": {"along b": 0.66, "at 12° from c": 0.76, "at 12° from the normal to the bc plane": 1.0}, "electron_density_of_states_mass_mₑ": 0.82, "effective_density_of_conduction_states_at_300_K_per_cm3": 1.9e+19, "conduction_bottom_at": "Γ", "distance_to_the_next_conduction_band_eV": 0.23, "hole_mass_mₑ": 3.9, "hole_masses_by_direction_mₑ": {"along b": 2.1, "along c": 3.5, "normal to the bc plane": "over 50"}, "hole_density_of_states_mass_mₑ": 5.3, "effective_density_of_valence_states_at_300_K_per_cm3": 3.1e+20, "valence_top_at": "Γ", "distance_to_the_next_valence_band_eV": 0.01}, "structure": {"cell": {"a": 14.517, "b": 5.706, "c": 9.822, "beta": 102.88}, "sites": [["Ba", "2a", 0, 0, 0], ["Ba", "2b", 0, 0.4902, 0.5], ["Ba", "4c", 0.1898, 0.502, 0.8965], ["Ba", "4c", 0.1954, 0.9849, 0.4019], ["H", "4c", 0.0039, 0.1877, 0.2702], ["Si", "4c", 0.1234, 0.0029, 0.7106], ["P", "4c", 0.1115, 0.4811, 0.2072], ["O", "4c", 0.0021, 0.0384, 0.681], ["O", "4c", 0.0023, 0.4497, 0.1803], ["O", "4c", 0.137, 0.707, 0.1384], ["O", "4c", 0.1427, 0.7657, 0.6328], ["O", "4c", 0.1498, 0.491, 0.3671], ["O", "4c", 0.1514, 0.2629, 0.1468], ["O", "4c", 0.1561, 0.9929, 0.8793], ["O", "4c", 0.1583, 0.236, 0.6432]], "relaxed_in": "r²SCAN", "starting_structure": "a calculated one from the Open Quantum Materials Database"}, "ground_state": {"method": "r²SCAN", "program": "dft", "energy_above_hull_meV_per_atom": 3, "magnetic_order": "none"}, "notes_on_the_results": {"notes": ["Holes, whose edge lies at Γ: 2.14 mₑ along b, 3.49 along c and 79 normal to the bc plane, with a harmonic mean of 3.92. Their density-of-states mass, with all bands and valleys, is 5.34 mₑ. At the edge's own wavevector, the next band lies 0.13 eV lower. Among the states within 0.1 eV of the edge, that vertical distance falls to about 0.01 eV."]}, "run_times": {"this_property": ["r²SCAN single point with band energies, 5 runs (28 atoms, 30 k-points): from 48 s (bands at 50 k-points) to 2.1 min (bands at 261 k-points) on 16 vCPUs, summing to 6.7 min.", "BoltzTraP2, band interpolation and Boltzmann transport (28 atoms, 12 bands, 540 irreducible k-points): 7 s on 4 vCPUs (Intel Xeon).", "Together these used 1.8 vCPU-hours."]}}